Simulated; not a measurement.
{"formula": "KInSe2", "space_group": "C2/c", "property": "the gap and the moments in HISS, a hybrid with two range separations", "method": {"name": "a middle-range hybrid, starting from the crystal as relaxed in r²SCAN+rVV10", "program": "dft", "run_in": "HISS", "in_general": "HISS has exact exchange only at middle range (Lucero et al., 2012). Spin–orbit coupling and zero-point motion are left out. Allowing for those, in our tests it usually beat HSE06 in main-group semiconductors above 1.5 eV (tetrahedral ones mostly within 0.3), copper and silver halides, and wide-gap ionic crystals, though there it stays too narrow. Narrower gaps were too wide, and transition-metal oxides' by up to 3 eV. The DFT code gives the levels and the moments, and our own scripts find the band edges among them.", "caveats": ["The authors of HISS fitted its three parameters partly to the band gaps of a small set of solids, and this crystal may have been among them."]}, "notes": ["The DFT code calculated the crystal as relaxed in r²SCAN+rVV10, with no atom moved, in HISS, which has exact exchange only at middle range, on PBE: at most 36%, where two electrons are 0.8 Å apart, and none where they meet or are far apart."], "structure": {"cell": {"a": 11.438, "b": 11.441, "c": 15.463, "beta": 98.7}, "sites": [["K", "8f", 0.0174, 0.1684, 0.3853], ["K", "8f", 0.232, 0.416, 0.1218], ["In", "8f", 0.1019, 0.1977, 0.6515], ["In", "8f", 0.146, 0.4461, 0.8425], ["Se", "4e", 0, 0.4131, 0.25], ["Se", "4e", 0, 0.9402, 0.25], ["Se", "8f", 0.0587, 0.3107, 0.9495], ["Se", "8f", 0.1989, 0.0599, 0.5505], ["Se", "8f", 0.238, 0.1737, 0.2596]], "relaxed_in": "r²SCAN+rVV10", "starting_structure": "a measured one from the Crystallography Open Database"}, "values": {"band_gap_by_HISS_in_eV": 2.93, "excess_of_the_least_direct_gap_over_the_band_gap_by_HISS_in_eV": 0}, "notes_on_the_results": {"notes": ["Band gap (HISS): 2.93 eV, direct, at Γ. r²SCAN+rVV10's own gap is 2.06 eV, and direct."]}, "run_times": {"this_calculation": ["HISS single point with band energies (32 atoms, 9 k-points, bands at 5 k-points): 12 min on 32 vCPUs (Intel Xeon)."]}}